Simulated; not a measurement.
{"formula": "BaGaAs2", "space_group": "C2/c", "property": "orbital make-up of the electronic states", "method": {"name": "r²SCAN+rVV10, with Löwdin's projections of the states", "program": "our DFT code", "known_error": "In our tests on 61 crystals, our DFT code and VASP agreed within 0.05 eV on a centre and 1 point on a share nine times in ten, but another choice of orbitals often changes a share by 10 to 60% of itself, and typically moves a centre by 0.1 eV, or by 0.3 for an early metal's d and 0.7 for a metal's p."}, "notes": ["Our DFT code projects the states on free atoms' orbitals, made orthogonal by Löwdin's method, and our own script averages over energy, so counts and shares are approximate.", "A shell's centre is the mean energy of the middle 80% of its filled states, over all its element's atoms, and its marks are the means around their 10% and 90% points. Its count includes its share of the bonds, so a formally empty shell has one too.", "Energies are from the valence-band top, and states are counted down to −17 eV. A shell may have gaps between its marks, so its centre is a mean and needn't be a level. Weight in a distant band can pull a mark far out, and the centre too.", "The shares of the highest filled and the lowest empty state are means over any states that are degenerate with them. Those within 0.3 eV can differ, since a flatter band nearby can outweigh that state.", "The rest of the states lies in shells that aren't named, such as most elements' outer s, or in no orbital, as between the atoms. Most metals' empty p shells aren't projected on, so their neighbours' counts and shares take in part of that weight.", "The empty d shell of Ba is projected on for the shares, and not for the counts.", "The d shell of Ba is wide enough to take in part of the neighbours' states, so its weight in the filled states can be too high.", "These states are calculated without spin–orbit coupling, which would split Ba 5p."], "caution": "The crystal's structure or ground state is in some doubt; see the notes after the results.", "values": {"filled_shells": {"Ba 5p": {"electrons_per_atom": 6.0, "centre_eV": -13.49, "lower_mark_eV": -13.9, "upper_mark_eV": -12.5}, "Ga 4s": {"electrons_per_atom": 1.1, "centre_eV": -6.74, "lower_mark_eV": -11.3, "upper_mark_eV": -3.6}, "Ga 4p": {"electrons_per_atom": 1.9, "centre_eV": null, "lower_mark_eV": null, "upper_mark_eV": -1.2}, "As 4s": {"electrons_per_atom": 1.6, "centre_eV": -10.13, "lower_mark_eV": -12.5, "upper_mark_eV": -5.8}, "As 4p": {"electrons_per_atom": 4.0, "centre_eV": -2.14, "lower_mark_eV": -5.8, "upper_mark_eV": -0.6}}, "shares_within_0.3_eV_of_the_valence_band_top_percent": {"As 4p": 81, "Ba 5d": 10, "Ga 4p": 4, "As 4s": 1, "the rest": 4}, "shares_within_0.3_eV_of_the_conduction_band_bottom_percent": {"As 4p": 43, "Ga 4p": 15, "Ba 5d": 15, "As 4s": 11, "Ga 4s": 8, "the rest": 8}, "shares_of_the_highest_filled_state_percent": {"As 4p": 89, "Ba 5d": 7, "Ga 4p": 1, "the rest": 3}, "shares_of_the_lowest_empty_state_percent": {"As 4p": 44, "Ga 4p": 18, "As 4s": 13, "Ga 4s": 10, "Ba 5d": 10, "the rest": 5}}, "structure": {"cell": {"a": 10.637, "b": 12.126, "c": 14.581, "beta": 110.06}, "sites": [["Ba", "8f", 0.1065, 0.0353, 0.3894], ["Ba", "8f", 0.176, 0.2847, 0.1248], ["Ga", "8f", 0.0943, 0.3542, 0.6699], ["Ga", "8f", 0.1568, 0.3962, 0.3517], ["As", "4e", 0, 0.2641, 0.25], ["As", "4e", 0, 0.7902, 0.25], ["As", "8f", 0.074, 0.4705, 0.9528], ["As", "8f", 0.1675, 0.2286, 0.5446], ["As", "8f", 0.2293, 0.0295, 0.2164]], "relaxed_in": "r²SCAN+rVV10", "starting_structure": "a calculated one from the Alexandria database"}, "ground_state": {"method": "r²SCAN+rVV10", "program": "our DFT code", "energy_above_hull_meV_per_atom": 96, "magnetic_order": "none"}, "notes_on_the_results": {"notes": ["Part of Ga 4p lies far down, among the s bands, which pull its lower mark down to −11.3 eV, and can pull its centre too, which comes out at −4.61 eV, so neither is given as a value.", "The highest energy at which Ba 5p holds most of the states is −13.08 eV, and the next band begins 0.70 eV above that.", "The remaining notes are on the crystal's structure and ground state.", "At its size, the gap in r²SCAN+rVV10 is typically 20 to 40% too narrow, by our tests, and can be under half the real one."]}, "run_times": {"this_property": ["Our DFT code, r²SCAN+rVV10 single point with density of states, 2 runs (32 atoms, 48 k-points, 256-point k-mesh for the density of states): 3.6 to 7.9 min each on 16 vCPUs (Intel Xeon).", "Of these, the runs added for the analysis of the shells (methods run: r²SCAN+rVV10) used 57 vCPU-minutes.", "Of these, the runs added for the analysis of the band edges (methods run: r²SCAN+rVV10) used 2.1 vCPU-hours.", "A calculation may also rest on runs that weren't added for it."]}}